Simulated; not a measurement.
{"formula": "Cs8As2Te", "space_group": "Immm", "property": "band gap under pressure", "method": {"name": "r²SCAN+rVV10, from cells of slightly less and more volume with the shape and atoms relaxed, at 0 K", "program": "dft", "known_error": "In our tests of r²SCAN on nine mostly stiff crystals without moments, the gap's dE/d ln V was on average 1.0 eV from the measured one and its dE/dP 7 meV per GPa, though a soft crystal's error per GPa can be many times that."}, "notes": ["The slopes leave out spin–orbit coupling, which can change them.", "The remaining notes are on the crystal's structure and ground state.", "Without spin–orbit coupling, a narrow gap in r²SCAN+rVV10 of a compound of Sb, Te, Hg or Tl can be too wide as well as too narrow."], "caution": "Some of these results are doubtful; see the notes after them.", "values": {"gap_slope_with_pressure_meV_per_GPa": 60.4, "gap_slope_with_log_volume_eV": -0.85, "least_direct_gap_slope_with_log_volume_eV": -1.32, "hydrostatic_bulk_modulus_GPa": 14.0}, "structure": {"cell": {"a": 5.966, "b": 9.212, "c": 18.037}, "sites": [["Cs", "4g", 0, 0.2923, 0], ["Cs", "4i", 0, 0, 0.1663], ["Cs", "8l", 0, 0.2252, 0.3413], ["As", "4j", 0.5, 0, 0.3173], ["Te", "2b", 0, 0.5, 0.5]], "relaxed_in": "r²SCAN+rVV10", "starting_structure": "a calculated one from the Alexandria database"}, "ground_state": {"method": "r²SCAN+rVV10", "program": "dft", "energy_above_hull_meV_per_atom": 0, "band_gap_eV": 0.6, "band_gap_with_spin_orbit_eV": 0.6, "magnetic_order": "none"}, "notes_on_the_results": {"notes": ["With 2% less and more volume (steps of 0.02 in ln V), and the shape and atoms relaxed, the pressure changes by +0.29 and −0.27 GPa, which is a bulk modulus of 14.0 GPa. Each 1% of volume changes a by 0.31%, b by 0.29% and c by 0.40%.", "The r²SCAN+rVV10 gap changes by +16 meV when squeezed and by −18 meV when stretched, so dE/d ln V is −0.85 eV and dE/dP is 60.4 meV per GPa.", "The least direct gap changes by +26 meV when squeezed and by −27 meV when stretched, so its dE/d ln V is −1.32 eV and its dE/dP is 94.4 meV per GPa.", "Its elastic constants didn't settle whether the structure is mechanically stable, and these results are for it with its symmetry kept.", "A slope of under 1 eV in the volume is within the method's error, so even its sign is unsure."]}, "run_times": {"this_property": ["r²SCAN+rVV10 relaxation in a fixed cell, 6 runs (11 atoms, 80 k-points): from 5 s (1 step) to 27 s (5 steps) on 16 vCPUs, summing to 90 s.", "r²SCAN+rVV10 single point with band energies, 3 runs (11 atoms, 48 k-points, bands at 29 k-points): 5 to 11 s each on 16 vCPUs, summing to 27 s.", "Together these used 31 vCPU-minutes."]}}